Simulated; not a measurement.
{"formula": "MgGeBr4", "space_group": "C2/m", "property": "one free layer's structure and bands, and the energy to peel it off the crystal", "method": {"name": "r²SCAN+rVV10, with HSE06 for the gap that is marked so", "program": "dft", "known_error": "In our tests its exfoliation energies lay within the wide scatter of measurements for three crystals and 35% under the one measurement for a fourth, the gaps of 11 monolayers were on average a fifth narrower than tunnelling spectra give on a substrate (which itself narrows them), and the ionisation energies of three dichalcogenides were within 0.15 eV of the usual values on a substrate, so that with the narrow gaps their affinities came out 0.4 to 0.6 eV too large, while wide-gap BN's ionisation energy was 1.5 eV too small. Those tests were all without HSE06."}, "notes": ["Here k is in the reciprocal vectors of the layer's cell.", "The layer's values leave out spin–orbit coupling.", "The shortest contact between the crystal's layers is Br–Br.", "The layer was relaxed with about 14 Å of vacuum between its images, keeping its symmetry, and wasn't tested for distortions or unstable vibrations. Its cell is converged to about 0.3% by its stress, with any steps made between relaxations in fixed cells.", "The space group and the ground state are the bulk crystal's, as are the sizes of the errors in the later notes, though their warnings about the method hold for the layer too.", "The remaining notes are on the crystal's structure and ground state.", "The gap of a halide in r²SCAN+rVV10 is typically 25 to 35% too narrow, by our tests."], "caution": "Some of these results are doubtful; see the notes after them.", "structure": {"free_layer": {"layer_group_in_its_standard_setting": "p2/m11", "cell": {"a": 3.901, "b": 6.854, "gamma": 90.0}, "columns": ["element", "x", "y", "height_Å"], "atoms": [["Mg", 0.0, 0.0, 0.0], ["Ge", 0.5, 0.5, 0.0], ["Br", 0.0, 0.3172, -1.571], ["Br", 0.5, 0.8441, -1.516], ["Br", 0.5, 0.1559, 1.516], ["Br", 0.0, 0.6828, 1.571]], "relaxed_in": "r²SCAN+rVV10"}, "bulk_crystal": {"cell": {"a": 14.239, "b": 3.901, "c": 6.854, "beta": 118.25}, "sites": [["Mg", "2a", 0, 0, 0], ["Ge", "2d", 0, 0.5, 0.5], ["Br", "4i", 0.1246, 0, 0.8053], ["Br", "4i", 0.3789, 0, 0.7249]], "relaxed_in": "r²SCAN+rVV10", "starting_structure": "a calculated one from the Alexandria database"}}, "values": {"exfoliation_energy_meV_per_Å2": 11.9, "exfoliation_energy_meV_per_atom": 53, "layer_band_gap_eV": 3.08, "layer_gap_is_direct": false, "layer_least_direct_gap_eV": 3.43, "layer_valence_top_at": "a point near k = (0.1, 0.5)", "layer_conduction_bottom_at": "Γ", "layer_band_gap_hse06_eV": 3.58, "layer_ionisation_energy_eV": 6.52, "layer_electron_affinity_eV": 3.45, "layer_magnetic_order": "none", "layer_thickness_between_outermost_nuclei_Å": 3.14, "layer_strain_when_freed_percent": 0.0, "layer_spacing_in_the_crystal_Å": 6.27, "shortest_contact_between_layers_Å": 3.83}, "ground_state": {"method": "r²SCAN+rVV10", "program": "dft", "energy_above_hull_meV_per_atom": 14, "magnetic_order": "none"}, "notes_on_the_results": {"notes": ["Where the edges lie is less sure than the gap, since other valleys may come close.", "In HSE06, by the DFT code, at the same positions and without spin–orbit coupling, the layer's gap is 3.58 eV, indirect by 0.37 eV. The crystal's gap in HSE06 is 3.33 eV."]}, "run_times": {"this_property": ["r²SCAN+rVV10 single point, 9 runs (6 atoms): from 10 s to 16 s (both of those: 120 k-points) on 4 vCPUs (Intel Xeon), summing to 2.0 min.", "r²SCAN+rVV10 relaxation in a fixed cell, 3 runs (6 atoms, 24 k-points, cell with vacuum, 4 steps): 11 to 29 s each on 4 vCPUs (Intel Xeon), summing to 51 s.", "r²SCAN+rVV10 single point with band energies (6 atoms, 24 k-points, bands at 51 k-points, cell with vacuum): 6 s on 16 vCPUs (AMD EPYC).", "r²SCAN+rVV10 single point with band energies, 2 runs (6 atoms, 24 k-points, cell with vacuum): 9 s (bands at 9 k-points) and 22 s (bands at 49 k-points) on 4 vCPUs (Intel Xeon).", "HSE06 single point with band energies, 2 runs (6 atoms): 10 s (15 k-points, bands at 7 k-points, cell with vacuum) and 14 s (72 k-points, bands at 3 k-points) on 16 vCPUs.", "Together these used 21 vCPU-minutes."]}}